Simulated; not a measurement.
{"formula": "Sr3Ir4Ge4", "space_group": "Immm", "property": "electric field gradients and quadrupole couplings", "method": {"name": "r²SCAN", "program": "dft", "known_error": "These runs use's own PAW data, which differ from the ground state's."}, "notes": ["The gradients are for atoms at rest. Vzz is the tensor's principal value of largest size. A coupling is the size of eQVzz/h, for the isotope's tabulated quadrupole moment Q (Stone, IAEA, INDC(NDS)-0833, 2021). A site's number counts its element's sites in the structure's order.", "Spin–orbit coupling is left out, which can move the gradients at and beside Ir. In our tests it moved some heavy elements' by next to nothing, and Bi's in Bi₂Se₃ by over half."], "caution": "Some of these results are doubtful; see the notes after them.", "values": {"sites": {"Sr1": {"Vzz_1e21_V_per_m2": 3.85, "asymmetry": 0.43, "isotope": "87Sr", "quadrupole_coupling_size_MHz": 28.4, "highest_NQR_line_MHz": 4.66}, "Sr2": {"Vzz_1e21_V_per_m2": -2.41, "asymmetry": 0.27, "isotope": "87Sr", "quadrupole_coupling_size_MHz": 17.8, "highest_NQR_line_MHz": 2.95}, "Ir1": {"Vzz_1e21_V_per_m2": 15.4, "asymmetry": 0.01, "Vzz_axis": "along c", "isotope": "191Ir", "quadrupole_coupling_size_MHz": 304, "highest_NQR_line_MHz": 152}, "Ir2": {"Vzz_1e21_V_per_m2": -25.3, "asymmetry": 0.85, "Vzz_axis": "along c (towards a neighbouring Ge)", "isotope": "191Ir", "quadrupole_coupling_size_MHz": 499, "highest_NQR_line_MHz": 278}, "Ge1": {"Vzz_1e21_V_per_m2": -8.3, "asymmetry": 0.09, "isotope": "73Ge", "quadrupole_coupling_size_MHz": 39.3, "highest_NQR_line_MHz": 6.55}, "Ge2": {"Vzz_1e21_V_per_m2": -6.21, "asymmetry": 0.54, "isotope": "73Ge", "quadrupole_coupling_size_MHz": 29.4, "highest_NQR_line_MHz": 4.79}}}, "structure": {"cell": {"a": 4.147, "b": 4.39, "c": 25.332}, "sites": [["Sr", "2a", 0, 0, 0], ["Sr", "4j", 0.5, 0, 0.146], ["Ir", "4i", 0, 0, 0.2492], ["Ir", "4j", 0.5, 0, 0.3994], ["Ge", "4i", 0, 0, 0.4487], ["Ge", "4j", 0.5, 0, 0.3011]], "relaxed_in": "r²SCAN", "starting_structure": "a calculated one from the Alexandria database"}, "ground_state": {"method": "r²SCAN", "program": "dft", "energy_above_hull_meV_per_atom": 51, "magnetic_order": "none"}, "notes_on_the_results": {"notes": ["By Löwdin's projections in the DFT code, Ir1's d orbitals hold 8.11 electrons, and dxy + dx²−y² − (dxz + dyz)/2 − dz² is −0.26, with z along the axis of Vzz; Ir2's d orbitals hold 8.20 electrons, and dxy + dx²−y² − (dxz + dyz)/2 − dz² is +0.13, with z along the axis of Vzz. These counts move charge from anions to cations, so they compare only between sites with like neighbours, and to about 0.03 electron. A positive imbalance makes Vzz more positive, but uneven p orbitals, which aren't counted, often outweigh it.", "The gradient at Ir1 and Ir2 is less sure than the known error says.", "At Sr1, Sr2, Ge1 and Ge2, a coarser mesh of k-points may change the gradient by up to a quarter, or by 0.04 × 10²¹ V/m² where it is small.", "Where the asymmetry is near 1, Vzz's sign and axis say little.", "The remaining notes are on the crystal's structure and ground state.", "The crystal lies 51 meV per atom above another structure of this formula, one built by analogy with a form of Sr₃Ir₄Sn₄, in space group I-43m."]}, "run_times": {"this_property": ["r²SCAN single point with electric field gradients (11 atoms, 880 k-points): 2.3 min on 4 vCPUs (Intel Xeon).", "r²SCAN single point with electric field gradients on a coarser k-mesh as a check (11 atoms, 400 k-points): 34 s on 4 vCPUs (Intel Xeon).", "r²SCAN single point (11 atoms, 400 k-points): 40 s on 4 vCPUs (AMD EPYC).", "Together these used 14 vCPU-minutes."]}}